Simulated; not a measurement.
{"film": "amorphous In–Ga–Zn oxide (In:Ga:Zn = 3:1:2)", "defect": "an oxygen vacancy", "method": "Plane-wave PAW DFT in VASP 6.6.1, with the potentials In_d, Ga_d_GW, Zn, O and H, at 450 eV, in a periodic amorphous cell of about 72 metal atoms, made self-consistent at the one k-point (¼, ¼, ¼). Each run begins with a rough one in PBEsol, which in a charged cell gives a BRMIX warning, as it starts from neutral atoms. Every run is a single point at a structure that r²SCAN relaxed in our DFT code, in a cell that a learned potential had quenched. A defect's structure is a minimum from a search about one site. It needn't be the lowest there, nor its charge the stable one. The cell has one defect for about 100 O, and a uniform background cancels any charge. Its O are matched to the perfect film's by the least movement, which also names any vacant site, and a distance from the defect is from the nearest of that site and its H. r²SCAN and LAK are meta-GGAs, and HSE06 is a screened hybrid. A shift is a core electron's binding energy, as XPS sees it, less its element's mean in the perfect cell. An initial-state shift has no hole, and is that of the depth of r²SCAN's 1s level, for the metals too. A shift with the hole comes from the cost in total energy of taking an electron from one atom's O 1s, In 3d, Ga 2p or Zn 2p shell and out of the cell, while the valence electrons relax, without spin, and the atoms and the other core electrons are held. That cost less the 1s level's depth is set against its mean over eight O, or two atoms of that metal, drawn at random from the perfect cell, and the difference is added to the initial-state shift. A defect's cell is aligned with the perfect one on the levels of the half of the atoms that lie furthest from the defect. The atoms described are any hydroxyl's O, the nearest metal to any H on metal and, where electrons are trapped, the nearby metal or pair of metals whose spheres gain most s electrons in r²SCAN. Beside an H, those must also match the metals that hold the electrons in our DFT code. If that leaves no O or no metal, the most changed one is added, which is that within 4 Å whose 1s level the defect moves most, up or down. In, Ga and Zn count as bonded to O within 2.65, 2.35 and 2.5 Å, and to H within 2.45, 2.2 and 2.25, and H to O within 1.3.", "film's_making": "The film is modelled by 7 cubic, periodic and stoichiometric cells of 168 atoms, with no surface and no hydrogen of their own. A learned potential cooled each from a melt, at 10 K/ps from 1,900 to 700 K, at no pressure. 1 more of this film's cells was dropped for beginning to crystallise. r²SCAN relaxed the cells to zero pressure, though a cube keeps a shear stress of about 1 GPa, and aged them: it put a vacancy (neutral, and +2) or a proton at each O, or a hydride beside each metal atom, relaxed, undid that and relaxed again, and kept any form that was over 0.04 eV lower with no O–O or metal–metal bond. A wider search can still find lower ones. A sputtered or ALD film isn't made so, and its structure may differ.", "known_errors": "An initial-state shift can have the wrong sign beside a defect: in our first 450 or so defects, r²SCAN's hole added 0.4 to 1.0 eV at a hydroxyl, and took 0.3 to 1.0 eV from a metal with trapped electrons, 0.2 ± 0.1 from a hydride's metal and 0.1 ± 0.2 from an O beside a vacancy. Beside a charged defect that was alone, with no free carriers, the shifts would be roughly 0.2 eV higher for each positive charge and lower for each negative one, which can be 100% of them, and that isn't added. The few drawn atoms leave the zero of the shifts with a hole unsure by about 0.04 eV, or 8% of a shift of 0.5 eV. In five defects' cells, a cutoff of 600 eV or four k-points moved r²SCAN's shifts by at most 0.01 eV, or 2% of their mean size. Between gases, such shifts were within about 5% of those of PySCF with all electrons, though each metal had only two or three gases. No larger cell was tried, and no second code has repeated a film.", "lab_check": "Against hydroxyls' measured O 1s shifts in eight crystalline hydroxides and oxyhydroxides, r²SCAN's were 14% (0.16 eV) off on average, mostly too small, which passes our bar of 25%. LAK's and HSE06's were 12% off. In amorphous InGaZnO₄, ZnGa₂O₄ and ZnAl₂O₄, seven separations of O 1s from a metal's line, less the same in that metal's own oxide, were 92% (0.23 eV) off in r²SCAN, which misses that bar, though the sources themselves scatter by 0.1 to 0.3 eV. The shifts of metal–metal bonds in GaSe and InSe had the right sign and were 33% too small, but are too few for a test. No shift at a vacancy or a hydride was checked.", "series": "XPS shifts: oxygen vacancies in amorphous In–Ga–Zn oxide (In:Ga:Zn = 3:1:2)", "cell": {"name": "cell 5, site 79", "atoms_with_no_defect": "In36 Ga12 Zn24 O96", "side_Å": 13.01, "film's_density_g/cm³": 6.19}, "charge": "0", "metals_about_the_vacant_site_in_the_perfect_film": "InZn3", "atoms_within_4_Å_of_the_defect_or_described_below,_by_their_numbers_in_this_cell,_xyz_in_Å": "the vacant site: 0.00 0.00 0.00; In 8: -1.33 0.84 0.52; Zn 69: 0.19 -1.48 1.31; Zn 65: -0.91 -1.30 -1.70; Zn 61: 1.68 1.41 1.23; O 159: -0.05 -2.58 -0.51; O 83: -0.06 1.57 2.27; O 147: 1.86 -0.59 1.98; O 132: 1.20 2.66 -0.21; O 137: -1.89 0.25 -2.38; O 143: -1.48 -1.30 2.35; O 154: -1.78 2.84 -0.10; Zn 62: 3.22 0.10 -1.10; O 139: -3.41 0.29 0.17; O 110: 2.98 -1.73 -0.53; Ga 45: -0.27 3.37 -0.99; O 161: 0.38 -1.73 -3.15; In 11: 1.75 -2.80 -1.85; O 148: 2.50 0.87 -2.71; Ga 41: -3.46 -0.26 -1.58; O 153: 1.16 -3.23 1.73; O 74: 3.61 1.44 0.23; O 88: -3.00 -2.12 -1.51", "about_this_form": ["In r²SCAN this form's highest filled level lies over the conduction edge or within 0.3 eV of it, so in a larger cell the band may take its electrons."], "atoms": [{"line": "O 1s of atom 159", "is": "the most changed O within 4 Å", "neighbours_(and_how_many_O_each_metal_has)": "Zn at 1.95 Å (4 O), Zn at 2.14 Å (4 O), In at 2.16 Å (5 O), In at 2.25 Å (5 O)", "from_the_defect_Å": 2.63, "in_the_perfect_film": "Zn at 2.02 Å (4 O), In at 2.10 Å (5 O), In at 2.17 Å (5 O), Zn at 2.39 Å (5 O)", "moved_from_there_Å": 0.27, "initial-state_shift_in_r²SCAN_eV": 0.29, "of_which_the_change_from_the_perfect_film_eV": 0.61, "shift_with_the_hole_eV": {"r²SCAN": -0.16, "LAK": -0.22, "HSE06": -0.21}}, {"line": "In 3d of atom 8", "is": "a metal with a share of the trapped electrons", "neighbours": "O at 2.14, 2.18 and 2.28 Å; nearest metal Zn at 2.88 Å", "from_the_defect_Å": 1.65, "in_the_perfect_film": "O at 2.09, 2.10, 2.11, 2.18 and 2.34 Å; nearest metal In at 3.04 Å", "moved_from_there_Å": 0.48, "s_electrons_gained_in_r²SCAN": 0.19, "initial-state_shift_in_r²SCAN_eV": 0.35, "of_which_the_change_from_the_perfect_film_eV": 0.35, "shift_with_the_hole_eV": {"r²SCAN": -0.55, "LAK": -0.55, "HSE06": -0.71}}], "other_atoms_within_4_Å": {"columns": "the atom (and its neighbours), its distance from the defect in Å, its initial-state shift in r²SCAN, and the change in that from the perfect film, in eV", "rows": ["Zn 69 (4 O, was 5 O) 1.99 0.39 0.56", "Zn 65 (4 O) 2.32 0.61 0.70", "Zn 61 (5 O, was 6 O) 2.51 0.02 0.36", "O 83 (In3Zn) 2.76 -0.27 0.02", "O 147 (InGaZn2) 2.78 0.14 0.30", "O 132 (InGaZn) 2.93 -0.26 0.17", "O 137 (InGaZn) 3.05 0.18 0.26", "O 143 (In2Zn) 3.07 -0.03 -0.06", "O 154 (In2Ga) 3.35 -0.06 -0.10", "Zn 62 (4 O) 3.40 0.12 0.01", "O 139 (In2Ga) 3.42 -0.13 -0.11", "O 110 (In2Zn) 3.48 0.11 0.00", "Ga 45 (4 O) 3.52 -0.26 0.04", "O 161 (In3Zn) 3.61 0.24 0.12", "In 11 (5 O) 3.78 0.33 0.14", "O 148 (InGaZn) 3.79 -0.46 0.02", "Ga 41 (4 O) 3.82 0.17 0.21", "O 153 (In2GaZn) 3.84 0.00 -0.07", "O 74 (In2Zn2) 3.90 0.14 0.01", "O 88 (GaZn3, was GaZn2) 3.97 0.50 0.38"]}, "initial-state_shifts_in_r²SCAN_of_the_cell's_95_O": {"mean_change_from_the_perfect_film_of_the_14_within_4_Å_eV": 0.11, "greatest_eV": {"here": 0.77, "at_the_same_sites_in_the_perfect_film": 0.76}, "number_over_+0.8_eV": {"here": 0, "at_the_same_sites_in_the_perfect_film": 0}}, "mean_seconds_for_one_hole_on_16_vCPUs,_with_the_last_two_starting_from_r²SCAN's_orbitals": {"the start in PBEsol": 222, "r²SCAN": 345, "LAK": 496, "HSE06": 2576}, "run_times": ["r²SCAN ground state, with core levels and field gradients, in VASP, 2 runs (167 to 168 atoms): 627 to 768 s each on 16 vCPUs (AMD EPYC).", "single points with a core hole in r²SCAN, then LAK, then HSE06, in VASP, 2 runs (167 atoms): 3,182 to 4,097 s each on 16 vCPUs (AMD EPYC).", "LAK ground state, with core levels and field gradients, in VASP (167 atoms): 1,499 s on 16 vCPUs (Intel Xeon).", "HSE06 ground state, with core levels and field gradients, in VASP (167 atoms): 3,599 s on 16 vCPUs (AMD EPYC)."]}